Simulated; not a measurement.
{"formula": "CuNb13O33", "space_group": "C2/m", "property": "band gap under pressure", "method": {"name": "r²SCAN, from cells of slightly less and more volume with the shape and atoms relaxed, at 0 K", "program": "dft", "known_error": "In our tests of r²SCAN on nine mostly stiff crystals without moments, the gap's dE/d ln V was on average 1.0 eV from the measured one and its dE/dP 7 meV per GPa, though a soft crystal's error per GPa can be many times that."}, "notes": ["The remaining notes are on the crystal's structure and ground state.", "r²SCAN binds monovalent Cu in oxides too weakly against divalent Cu and the metal, by about 0.1 eV for each Cu atom in our test against measurement. So it makes Cu₂O unstable against CuO and Cu, though the real one is stable.", "r²SCAN puts Cu's and Ag's filled d levels too high, so such a compound's gap is typically 0.8 to 1.5 eV too narrow, and can close."], "caution": "Some of these results are doubtful; see the notes after them.", "structure": {"cell": {"a": 22.619, "b": 3.811, "c": 15.502, "beta": 91.55}, "sites": [["Cu", "2a", 0, 0, 0], ["Nb", "2c", 0, 0, 0.5], ["Nb", "4i", 0.0694, 0, 0.7285], ["Nb", "4i", 0.088, 0, 0.1805], ["Nb", "4i", 0.1389, 0, 0.9665], ["Nb", "4i", 0.156, 0, 0.4082], ["Nb", "4i", 0.2242, 0, 0.6384], ["Nb", "4i", 0.2927, 0, 0.8726], ["O", "2d", 0, 0.5, 0.5], ["O", "4i", 0.0125, 0, 0.2116], ["O", "4i", 0.0345, 0, 0.6198], ["O", "4i", 0.0731, 0, 0.0486], ["O", "4i", 0.0825, 0, 0.4531], ["O", "4i", 0.102, 0, 0.8649], ["O", "4i", 0.129, 0, 0.2896], ["O", "4i", 0.1526, 0, 0.6931], ["O", "4i", 0.1821, 0, 0.113], ["O", "4i", 0.1959, 0, 0.5267], ["O", "4i", 0.2235, 0, 0.9307], ["O", "4i", 0.2512, 0, 0.3624], ["O", "4i", 0.2664, 0, 0.7637], ["O", "4i", 0.3201, 0, 0.5989], ["O", "4i", 0.3456, 0, 0.0028], ["O", "4i", 0.3884, 0, 0.8336], ["O", "4i", 0.4294, 0, 0.2536]], "relaxed_in": "r²SCAN", "starting_structure": "a measured one from the Crystallography Open Database"}, "values": {"gap_slope_with_pressure_meV_per_GPa": null, "gap_slope_with_log_volume_eV": null, "least_direct_gap_slope_with_log_volume_eV": null, "hydrostatic_bulk_modulus_GPa": 179}, "ground_state": {"method": "r²SCAN", "program": "dft", "energy_above_hull_meV_per_atom": 3, "band_gap_eV": 1.04, "magnetic_order": "none"}, "notes_on_the_results": {"notes": ["With 2% less and more volume (steps of 0.02 in ln V), and the shape and atoms relaxed, the pressure changes by +3.78 and −3.39 GPa, which is a bulk modulus of 179 GPa. Each 1% of volume changes a by 0.30%, b by 0.30% and c by 0.39%, and the angles too.", "The r²SCAN gap changes by +33 meV when squeezed and by −22 meV when stretched. Those make no single slope. The squeezed side alone gives a dE/d ln V of −1.64 eV and the stretched side −1.12, and neither counts as a result.", "The least direct gap changes by +48 meV when squeezed and by −93 meV when stretched. Those make no single slope. The squeezed side alone gives a dE/d ln V of −2.42 eV and the stretched side −4.65, and neither counts as a result.", "Its elastic constants didn't settle whether the structure is mechanically stable, and these results are for it with its symmetry kept."]}, "run_times": {"this_property": ["r²SCAN relaxation in a fixed cell, 9 runs (47 atoms, 80 k-points): from 46 s (3 steps) to 2.5 min (7 steps) on 16 vCPUs (AMD EPYC), summing to 14 min.", "r²SCAN single point with band energies, 3 runs (47 atoms, 20 k-points, bands at 30 k-points): 17 to 22 s each on 16 vCPUs (AMD EPYC), summing to 56 s.", "Together these used 4.1 vCPU-hours."]}}